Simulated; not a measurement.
{"material": "amorphous Si₅₉Al₄₁ oxide", "family": "silicate glasses and oxynitrides", "design": {"base": "Si", "second": "Al", "second_percent": 41, "third": null, "third_percent": 0, "fourth": null, "fourth_percent": 0, "nitrogen": 0}, "nominal_atomic_percent": {"Al": 14.67, "O": 64.22, "Si": 21.11}, "method": "One cell of this glass, which learned potentials quenched from the melt and DFT then relaxed. One cell's values scatter about the glass's. Springs kept the hot anions from pairing. So fast a quench leaves more disorder than a real glass has, and the composition may really crystallise or unmix. VASP then calculated the cells in r²SCAN+rVV10 at one k-point, without spin. A cell counts as relaxed if no force is over 0.15 eV/Å. A learned potential proposes how the ions follow a strain or a field, and directions in which it slides are pinned. That can leave one cell's modulus a fifth too high. The moduli are Voigt's averages, an upper bound. Neighbours are counted within 1.32 times the cation's usual distance to its three nearest anions, and their means are over the cations. The mean bond length averages each kind of bond's median. The formation energy is from the elements' crystals and molecules, whose runs had their own cutoff and k-meshes, with no correction. The electrons' responses are plain r²SCAN's. The spectrum is of independent electrons on a finer mesh, with the empty bands raised by HSE06's shift. Tauc's line is fitted where α is 30,000 to 200,000 per cm, and no gap is given where it ends well below the cells' lowest transitions. The index is at 633 nm, from ε∞ in a finite field, with that spectrum's dispersion.", "check_against_measurements": {"summary": "Against measurements on dense films and bulk glasses of oxides and oxynitrides, this method's mean error, and its root-mean-square error in a change, were: density 1% low and 5% (45 cases); Young's modulus 18% low and 21% (29 cases); index 1% high and 3% (34 cases); dielectric constant κ 3% low and 37% (76 cases); Tauc gap 13% low and 23% (31 cases, and 1 with no value). Over amorphous materials of all sorts, they were 1% high and 2% for 50 bond lengths, and 1% high and 13% for 53 coordination numbers. No formation energy or thermal conductivity was compared.", "properties": {"density": {"bar": "met", "least_change_taken_as_resolved": "12%"}, "Young's modulus": {"bar": "missed, with an error in a change of 21% (23% among films), against a bar of 11% and 64% for predicting no change", "least_change_taken_as_resolved": "26%"}, "refractive index": {"bar": "missed, with an error in a change of 4.1% among films, against a bar of 3.5% and 19% for predicting no change", "least_change_taken_as_resolved": "7%"}, "dielectric constant κ": {"bar": "missed, with an error in a change of 37% (45% among films), against a bar of 15% and 90% for predicting no change", "least_change_taken_as_resolved": "45%"}, "Tauc gap": {"bar": "missed, with an error in a change of 23%, against a bar of 9% and 39% for predicting no change", "least_change_taken_as_resolved": "26%"}, "mean bond length": {"bar": "missed, with an error in a change of 2.7% among films, against a bar of 2% and 22% for predicting no change", "least_change_taken_as_resolved": "4%"}, "mean coordination number": {"bar": "missed, with an error in a change of 13% (15% among films), against a bar of 10% and 69% for predicting no change", "least_change_taken_as_resolved": "17%"}}}, "atoms_in_the_cell": {"Al": 14, "O": 63, "Si": 21}, "density_g_per_cm3": 2.416, "youngs_modulus_gpa": 68.958, "mean_coordination": 4.057, "mean_bond_length_angstrom": 1.687, "formation_energy_ev_per_atom": -3.017, "bulk_modulus_gpa": 53.854, "shear_modulus_gpa": 26.799, "failures": [], "structure_from_the_learned_potential": {"cubic_cell_side_angstrom": 11.088, "positions_angstrom": {"Al": [[6.56, 0.803, 5.762], [10.303, 7.045, 9.921], [5.039, 3.542, 5.166], [4.221, 10.367, 0.962], [0.38, 2.976, 10.877], [3.328, 1.605, 6.994], [6.673, 4.206, 2.179], [7.767, 6.335, 9.223], [10.798, 0.858, 4.24], [6.053, 4.443, 10.529], [10.208, 5.509, 5.789], [5.09, 1.544, 3.016], [6.544, 1.473, 0.446], [1.958, 3.944, 6.692]], "O": [[6.371, 2.353, 2.02], [8.944, 7.646, 8.869], [10.133, 2.119, 7.505], [4.028, 6.655, 2.961], [7.824, 0.376, 0.282], [4.897, 8.926, 0.274], [1.797, 9.318, 6.2], [3.377, 2.794, 11.038], [10.774, 10.764, 5.466], [1.628, 2.234, 7.107], [9.736, 3.131, 10.795], [5.453, 6.706, 5.13], [3.531, 3.271, 6.059], [5.918, 2.635, 10.325], [5.261, 10.889, 2.47], [0.591, 4.768, 6.209], [0.959, 4.6, 10.52], [7.458, 4.589, 8.808], [6.997, 6.343, 7.257], [4.832, 4.69, 9.363], [3.563, 0.16, 6.067], [7.93, 1.802, 6.012], [4.886, 0.645, 11.063], [5.568, 8.606, 6.964], [0.763, 0.016, 7.857], [5.484, 1.873, 4.722], [4.305, 6.41, 7.434], [0.732, 8.91, 2.444], [6.208, 0.106, 7.315], [8.037, 9.241, 7.072], [5.313, 4.953, 1.166], [2.303, 10.566, 3.912], [6.165, 4.043, 6.362], [6.562, 10.51, 4.74], [2.859, 4.45, 2.017], [3.529, 1.992, 2.489], [5.935, 8.439, 3.167], [7.53, 8.795, 0.381], [1.157, 2.569, 1.279], [10.194, 2.355, 4.842], [0.771, 1.924, 9.581], [7.839, 10.218, 2.558], [5.129, 4.29, 3.529], [2.55, 10.484, 1.328], [3.96, 1.684, 8.618], [9.834, 9.752, 1.01], [7.697, 5.357, 2.973], [6.412, 9.41, 9.241], [0.301, 0.41, 2.719], [9.843, 4.931, 1.604], [9.426, 6.931, 6.383], [2.425, 4.768, 8.218], [11.068, 7.656, 0.207], [10.623, 8.962, 7.444], [2.856, 6.462, 9.796], [0.349, 6.468, 8.767], [6.373, 6.895, 10.12], [9.527, 7.427, 2.376], [7.51, 4.232, 0.504], [9.096, 5.796, 10.368], [10.07, 5.529, 4.114], [8.839, 4.222, 6.471], [3.874, 8.748, 4.747]], "Si": [[8.276, 10.096, 0.994], [6.221, 8.49, 10.567], [7.351, 4.668, 7.178], [6.572, 9.689, 7.661], [0.433, 10.04, 6.689], [0.459, 1.573, 8.094], [9.123, 4.467, 0.257], [9.306, 2.544, 6.18], [3.782, 5.651, 8.737], [9.239, 8.193, 7.319], [6.438, 9.966, 3.277], [9.25, 5.856, 2.814], [1.466, 10.375, 2.521], [4.787, 7.66, 3.991], [1.488, 5.597, 9.441], [5.583, 7.044, 6.696], [2.685, 2.901, 1.456], [4.388, 1.952, 10.117], [10.571, 8.382, 1.546], [2.938, 9.981, 5.263], [4.23, 5.158, 2.395]]}}, "structure_relaxed_by_dft": {"cubic_cell_side_angstrom": 11.072, "positions_angstrom": {"Al": [[6.55, 0.807, 5.761], [10.279, 7.036, 9.902], [5.029, 3.541, 5.149], [4.215, 10.35, 0.966], [0.383, 2.969, 10.869], [3.332, 1.604, 6.98], [6.659, 4.195, 2.167], [7.748, 6.333, 9.201], [10.785, 0.873, 4.235], [6.051, 4.441, 10.498], [10.185, 5.503, 5.785], [5.082, 1.537, 3.014], [6.536, 1.469, 0.437], [1.947, 3.926, 6.672]], "O": [[6.359, 2.346, 2.013], [8.925, 7.645, 8.857], [10.129, 2.115, 7.512], [4.032, 6.655, 2.945], [7.812, 0.368, 0.26], [4.894, 8.908, 0.29], [1.805, 9.294, 6.187], [3.365, 2.789, 11.032], [10.78, 10.771, 5.465], [1.632, 2.222, 7.104], [9.725, 3.118, 10.787], [5.474, 6.7, 5.12], [3.521, 3.268, 6.039], [5.905, 2.632, 10.309], [5.257, 10.871, 2.469], [0.578, 4.748, 6.195], [0.958, 4.587, 10.496], [7.428, 4.569, 8.815], [6.986, 6.33, 7.274], [4.819, 4.671, 9.339], [3.565, 0.161, 6.052], [7.923, 1.795, 6.026], [4.877, 0.644, 11.058], [5.55, 8.598, 6.975], [0.772, 0.0, 7.862], [5.485, 1.875, 4.714], [4.297, 6.389, 7.407], [0.73, 8.895, 2.451], [6.194, 0.122, 7.317], [8.017, 9.239, 7.061], [5.302, 4.936, 1.147], [2.304, 10.549, 3.901], [6.149, 4.039, 6.353], [6.559, 10.498, 4.744], [2.845, 4.453, 2.007], [3.522, 1.996, 2.503], [5.958, 8.422, 3.157], [7.534, 8.768, 0.393], [1.141, 2.566, 1.296], [10.181, 2.364, 4.841], [0.786, 1.907, 9.586], [7.842, 10.221, 2.551], [5.118, 4.29, 3.517], [2.544, 10.476, 1.323], [3.952, 1.685, 8.604], [9.838, 9.746, 0.995], [7.673, 5.358, 2.956], [6.416, 9.395, 9.243], [0.293, 0.414, 2.717], [9.826, 4.933, 1.597], [9.393, 6.916, 6.38], [2.412, 4.756, 8.195], [11.051, 7.635, 0.206], [10.605, 8.948, 7.42], [2.849, 6.457, 9.769], [0.338, 6.461, 8.745], [6.36, 6.88, 10.112], [9.502, 7.429, 2.366], [7.496, 4.227, 0.499], [9.082, 5.781, 10.332], [10.04, 5.53, 4.11], [8.827, 4.217, 6.482], [3.889, 8.737, 4.731]], "Si": [[8.278, 10.083, 0.987], [6.218, 8.473, 10.567], [7.332, 4.649, 7.182], [6.555, 9.686, 7.664], [0.446, 10.023, 6.682], [0.47, 1.558, 8.098], [9.108, 4.461, 0.25], [9.298, 2.542, 6.187], [3.772, 5.635, 8.714], [9.216, 8.189, 7.306], [6.443, 9.956, 3.276], [9.227, 5.859, 2.806], [1.46, 10.364, 2.516], [4.802, 7.649, 3.975], [1.479, 5.592, 9.417], [5.58, 7.038, 6.689], [2.673, 2.897, 1.465], [4.376, 1.948, 10.106], [10.56, 8.373, 1.541], [2.947, 9.964, 5.249], [4.222, 5.156, 2.376]]}}, "run_times": ["melt and quench on the learned potential PET-MAD-S 1.6 (with VASP's single points, to correct its pressure), 6 runs (98 to 103 atoms): 2,719 to 3,945 s each on 4 vCPUs (Intel Xeon).", "r²SCAN+rVV10 relaxation in VASP, 6 runs (98 to 103 atoms): 172 to 401 s each on 16 vCPUs (AMD EPYC, Intel Xeon).", "r²SCAN response to a field in VASP, 4 runs (98 to 103 atoms): 1,221 to 1,732 s each on 16 vCPUs (AMD EPYC).", "r²SCAN+rVV10 force constants in VASP, 4 runs (98 to 103 atoms): 398 to 579 s each on 16 vCPUs (AMD EPYC, Intel Xeon).", "r²SCAN+rVV10 elastic constants in VASP, 6 runs (98 to 103 atoms): 615 to 995 s each on 16 vCPUs (AMD EPYC, Intel Xeon).", "HSE06 levels in VASP, 4 runs (98 to 103 atoms): 61 to 290 s each on 16 vCPUs (AMD EPYC, Intel Xeon).", "r²SCAN optical spectrum in VASP, 4 runs (98 to 103 atoms): 376 to 1,149 s each on 16 vCPUs (AMD EPYC, Intel Xeon).", "r²SCAN response to a field in VASP (again, by damped steps, as the Born charges had missed their sum rule), 2 runs (98 to 103 atoms): 1,344 to 1,380 s each on 16 vCPUs (AMD EPYC, Intel Xeon)."]}